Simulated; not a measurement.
{"formula": "Hf2V4Al3C3", "space_group": "C2/c", "property": "electric field gradients and quadrupole couplings", "method": {"name": "r²SCAN", "program": "dft", "known_error": "In our tests on 74 crystals, 83 quadrupole couplings of various elements lay typically 10% from the measured ones, and within 25% four times in five, though small ones can be far off."}, "notes": ["The gradients are for atoms at rest. Vzz is the tensor's principal value of largest size. A coupling is the size of eQVzz/h, for the isotope's tabulated quadrupole moment Q (Stone, IAEA, INDC(NDS)-0833, 2021). A site's number counts its element's sites in the structure's order.", "Spin–orbit coupling is left out, which can move the gradients at and beside Hf. In our tests it moved some heavy elements' by next to nothing, and Bi's in Bi₂Se₃ by over half."], "caution": "Some of these results are doubtful; see the notes after them.", "values": {"sites": {"Hf": {"Vzz_1e21_V_per_m2": 4.65, "asymmetry": 0.84, "isotope": "177Hf", "quadrupole_coupling_size_MHz": 379, "highest_NQR_line_MHz": 75.0}, "V1": {"Vzz_1e21_V_per_m2": 1.45, "asymmetry": 0.91, "isotope": "51V", "quadrupole_coupling_size_MHz": 1.83, "highest_NQR_line_MHz": 0.356}, "V2": {"Vzz_1e21_V_per_m2": 1.41, "asymmetry": 0.86, "isotope": "51V", "quadrupole_coupling_size_MHz": 1.78, "highest_NQR_line_MHz": 0.351}, "Al1": {"Vzz_1e21_V_per_m2": -2.39, "asymmetry": 0.52, "Vzz_axis": "at 89° to its shortest bond (to Al)", "isotope": "27Al", "quadrupole_coupling_size_MHz": 8.48, "highest_NQR_line_MHz": 2.43}, "Al2": {"Vzz_1e21_V_per_m2": -2.57, "asymmetry": 0.57, "Vzz_axis": "at 88° to its shortest bond (to Al)", "isotope": "27Al", "quadrupole_coupling_size_MHz": 9.1, "highest_NQR_line_MHz": 2.58}, "C1": {"Vzz_1e21_V_per_m2": 1.04, "asymmetry": 0.25}, "C2": {"Vzz_1e21_V_per_m2": 0.59, "asymmetry": 0.96}}}, "structure": {"cell": {"a": 9.072, "b": 5.222, "c": 13.531, "beta": 103.07}, "sites": [["Hf", "8f", 0.0422, 0.0802, 0.8884], ["V", "8f", 0.1095, 0.4075, 0.0769], ["V", "8f", 0.2284, 0.4213, 0.4231], ["Al", "4e", 0, 0.4331, 0.25], ["Al", "8f", 0.242, 0.1569, 0.2516], ["C", "4c", 0.25, 0.25, 0], ["C", "8f", 0.0852, 0.2558, 0.5]], "relaxed_in": "r²SCAN", "starting_structure": "a calculated one from the Open Quantum Materials Database"}, "ground_state": {"method": "r²SCAN", "program": "dft", "energy_above_hull_meV_per_atom": 0, "magnetic_order": "none"}, "notes_on_the_results": {"notes": ["By Löwdin's projections, Al1's p orbital along the axis of Vzz holds 1.00 electrons, and the two across it 0.77 each on average; Al2's p orbital along the axis of Vzz holds 1.01 electrons, and the two across it 0.77 each on average. These counts move charge from anions to cations, so they compare only between sites with like neighbours, and to about 0.03 electron. In our tests such counts followed large changes of a gradient, but not always those of about 10%.", "At Hf, V1, V2, C1 and C2, a coarser mesh of k-points may change the gradient by up to a quarter, or by 0.04 × 10²¹ V/m² where it is small.", "Where the asymmetry is near 1, Vzz's sign and axis say little."]}, "run_times": {"this_property": ["r²SCAN single point with electric field gradients, 2 runs (24 atoms): 45 s (300 k-points) and 87 s (576 k-points) on 16 vCPUs (Intel Xeon).", "r²SCAN single point (24 atoms, 300 k-points): 47 s on 16 vCPUs (Intel Xeon).", "Together these used 48 vCPU-minutes."]}}